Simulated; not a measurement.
{"formula": "Tl3Cr2USe6", "space_group": "C2/m", "property": "Bader charges", "method": {"name": "r²SCAN+rVV10, with Bader's analysis of the density", "program": "our DFT code", "known_error": "In our tests on over 100 crystals, our DFT code's and VASP's mean charges of an element differed by 0.01 e in the median, and by about 0.3 e at most, in perchlorates, where our DFT code's match a calculation with all the electrons."}, "notes": ["A Bader charge is not an oxidation state: in a salt it's usually smaller, and in an alloy it also counts how the atoms share the space.", "Our own script averages the atoms' charges, and gives any maximum of the density on a bond between two like atoms of a non-metal or metalloid to those atoms.", "Electrons between the atoms, as in an electride, count as an atom's unless the density has a maximum there.", "The values leave out spin–orbit coupling.", "The remaining notes are on the crystal's structure and ground state.", "A partly filled 5f shell has several states in r²SCAN, and a calculation can end in one that is up to 0.1 eV per atom above the lowest, with another gap and another ranking of the magnetic orders.", "The ground state's moments on uranium are the spins alone, without the orbital moments that spin–orbit coupling brings. The real moments on uranium, and their order, may be quite different, or they may vanish.", "r²SCAN puts the filled 5f levels of uranium too high and the empty ones too low, which can close a gap, and then makes its magnetic order unreliable.", "Without a U, r²SCAN+rVV10 can turn an insulating sulfide or selenide with moments into a metal, as r²SCAN did GaV₄S₈ in our tests, though most such metals had no gap in HSE06 either.", "r²SCAN+rVV10 can give a metal moments that are too large, or that the real one lacks, and can choose the wrong order."], "structure": {"cell": {"a": 6.723, "b": 11.606, "c": 8.09, "beta": 106.4}, "sites": [["Tl", "2a", 0, 0, 0], ["Tl", "4g", 0, 0.3421, 0], ["Cr", "4h", 0, 0.1666, 0.5], ["U", "2d", 0, 0.5, 0.5], ["Se", "4i", 0.2035, 0, 0.6871], ["Se", "8j", 0.2446, 0.3202, 0.6932]], "relaxed_in": "r²SCAN+rVV10", "starting_structure": "a calculated one from the Alexandria database"}, "values": {"mean_charges_e": {"Tl": 0.52, "Cr": 1.21, "U": 1.92, "Se": -0.98}, "mean_basin_volumes_Å3": {"Tl": 29.2, "Cr": 11.5, "U": 20.7, "Se": 28.6}}, "ground_state": {"method": "r²SCAN+rVV10", "program": "our DFT code", "energy_above_hull_meV_per_atom": 19, "magnetic_order": "ferromagnetic"}, "run_times": {"this_property": ["Our DFT code, r²SCAN+rVV10 single point with Bader charges (12 atoms, 384 k-points, spin-polarised): 3.5 min on 16 vCPUs (Intel Xeon)."]}}